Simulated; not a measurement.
{"formula": "CsPuHCl6", "space_group": "P1", "property": "relaxed structure and formation energy", "method": {"name": "r²SCAN+rVV10", "program": "dft", "known_error": "On compounds of Pa to Cm in our tests, with or without rVV10, it missed over 50 measured formation enthalpies by 0.07 to 0.08 eV per atom and 147 volumes by 2.2% on average."}, "notes": ["A learned potential took the relaxation's first steps, and DFT finished it. No distortion of lower symmetry was looked for, except any that an order of spins or orbitals brings, so the crystal may be unstable against one.", "The values with spin–orbit coupling rest on a further run, with no atom moved and the spins started along c. All the others leave it out. With Pa to Cm we haven't tested the coupling's effect on the formation energy against measurement, and it can differ much between functionals and between programs.", "The hull is built from a list of measured and predicted phases of these elements, in the same method. Most of those were relaxed by a learned potential and then loosely by DFT, which in a few left the potential's cell as it was.", "In our tests the cohesive energies of Th to Cm missed by up to 1 eV per atom.", "The density takes Pu's mass number as 244.", "A label such as Cl1 counts that element's sites, in the structure's order.", "Our list of phases has no other structure of this formula, so none was compared.", "A partly filled 5f shell has several states in r²SCAN, and a calculation can end in one that is up to 0.1 eV per atom above the lowest, with another gap and another ranking of the magnetic orders.", "The moments on plutonium are the spins alone, without the orbital moment, which opposes the spin and is usually as large or larger. The real moments on plutonium, and their order, may be quite different, or they may vanish.", "Plutonium has no stable isotope, so this crystal is radioactive.", "r²SCAN+rVV10 can choose the wrong magnetic order, or give one to a crystal that really has none."], "caution": "Some of these results are doubtful; see the notes after them.", "structure": {"cell": {"a": 6.15, "b": 7.027, "c": 7.337, "alpha": 102.11, "beta": 89.98, "gamma": 115.1}, "sites": [["Cs", "1a", 0, 0, 0], ["Pu", "1a", 0.7863, 0.281, 0.5748], ["H", "1a", 0.3527, 0.5413, 0.4935], ["Cl", "1a", 0.0545, 0.4943, 0.8842], ["Cl", "1a", 0.1732, 0.5336, 0.3788], ["Cl", "1a", 0.4882, 0.02, 0.7457], ["Cl", "1a", 0.5658, 0.1347, 0.2436], ["Cl", "1a", 0.5968, 0.5545, 0.6593], ["Cl", "1a", 0.9935, 0.0307, 0.4931]], "relaxed_in": "r²SCAN+rVV10", "before_relaxation": {"source": "a calculated one from the Alexandria database", "space_group": "P1", "cell": {"a": 6.323, "b": 7.488, "c": 7.513, "alpha": 105.99, "beta": 90.38, "gamma": 109.23}, "sites": [["Cs", "1a", 0, 0, 0], ["Pu", "1a", 0.7763, 0.2895, 0.5947], ["H", "1a", 0.3197, 0.5335, 0.5297], ["Cl", "1a", 0.0298, 0.4779, 0.9029], ["Cl", "1a", 0.1327, 0.5252, 0.4293], ["Cl", "1a", 0.5019, 0.0665, 0.7554], ["Cl", "1a", 0.559, 0.141, 0.269], ["Cl", "1a", 0.5896, 0.5654, 0.6681], ["Cl", "1a", 0.9796, 0.0398, 0.5082]]}}, "values": {"formation_energy_eV_per_atom": -1.854, "energy_above_hull_meV_per_atom": 61, "cohesive_energy_eV_per_atom": 3.49, "band_gap_eV": 1.19, "gap_is_direct": false, "least_direct_gap_eV": 1.23, "density_g_per_cm3": 3.51, "volume_Å3_per_atom": 31.04, "magnetic_order": "ferromagnetic", "kind_of_order_is_decided_in_this_method": false, "net_moment_μB_per_formula_unit": 4.0, "formation_energy_with_spin_orbit_eV_per_atom": -1.868, "band_gap_with_spin_orbit_eV": 1.18, "dimensions_of_bonding": 3, "is_polar": true, "nearest_neighbours_Å": {"H–Cl": 1.36, "Pu–Cl": 2.53, "Cs–Cl": 3.5}, "neighbours": {"Cs": "10 Cl at 3.50 to 3.89 Å", "Pu": "6 Cl at 2.53 to 2.89 Å [PuCl₆ octahedron, uneven bonds, angles 80 to 101°]", "H": "1 Cl at 1.36 Å, facing 1 Cl at 1.89 Å (Cl–H···Cl 178°)", "Cl1, Cl3, Cl4 and Cl6": "1 Pu at 2.53 to 2.57 Å and 2 Cs at 3.50 to 3.77 Å", "Cl2": "1 H at 1.36 Å, 1 Pu at 2.89 Å and 1 Cs at 3.89 Å", "Cl5": "1 H at 1.89 Å (bonded to another atom), 1 Pu at 2.61 Å and 1 Cs at 3.51 Å"}, "lowest_mixture_of_other_formulas": [{"formula": "Cs2PuCl6", "space_group": "P-3m1", "share_of_atoms": 0.5, "formation_energy_eV_per_atom": -2.354, "structure_is_from": "the Materials Project"}, {"formula": "PuCl4", "space_group": "C2/c", "share_of_atoms": 0.278, "formation_energy_eV_per_atom": -2.151, "structure_is_by_analogy": true}, {"formula": "HCl", "space_group": "Cmc2_1", "share_of_atoms": 0.222, "formation_energy_eV_per_atom": -0.632, "structure_is_from": "the Materials Project"}], "energy_above_that_mixture_meV_per_atom": 61}, "notes_on_the_results": {"notes": ["The lowest orders that were compared lie within 1 meV per magnetic atom of each other, so in this method the crystal would order only below about 10 K, if at all, unless other pairs of spins couple more strongly.", "The crystal's relaxation moved far from the starting structure.", "The formation energy is relative to bcc Cs, distorted δ-Pu (not its usual form, antiferromagnetic in r²SCAN+rVV10, unlike the real metal), H₂ molecules and Cl₂ molecules.", "The magnetic order is undecided, since the lowest states are too close to rank with confidence.", "The band gap is indirect, from Γ to the zone-boundary point k = (0.5, 0, −0.5). Both edges of the gap belong to the majority spin. The least direct gap within one spin lies at Γ. r²SCAN puts the filled 5f levels of plutonium too high and the empty ones too low, so the real gap may be much wider than r²SCAN's, as it was by 1.5 to 2 eV in our tests of three dioxides. Here k is in the reciprocal axes of the conventional cell."]}, "run_times": {"relaxation_and_ground_state": ["The learned potential PET-OMat, first guess at the structure, which DFT may not use (9 atoms): 9 s on 4 vCPUs (AMD EPYC).", "r²SCAN+rVV10 single point, 21 runs (spin-polarised): from 23 s (18 atoms, 24 k-points, light settings) to 5.0 min (18 atoms, 84 k-points) on 16 vCPUs, summing to 29 min.", "r²SCAN+rVV10 relaxation, 2 runs (9 atoms, spin-polarised): 1.9 min (48 k-points, 2 steps) and 8.2 min (36 k-points, 14 steps) on 16 vCPUs (Intel Xeon).", "r²SCAN+rVV10 single point with band energies, 3 runs (9 atoms, spin-polarised): from 67 s (24 k-points, bands at 16 k-points) to 3.0 min (168 k-points, bands at 156 k-points) on 16 vCPUs (Intel Xeon), summing to 6.4 min.", "r²SCAN+rVV10+SOC single point with band energies (9 atoms, 24 k-points, bands at 16 k-points): 2.6 min on 16 vCPUs (Intel Xeon).", "Together these used 13 vCPU-hours."]}}